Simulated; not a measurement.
{"formula": "Li4Cr2Sn3V3O16", "space_group": "P1", "property": "magnetic ground state among collinear orders", "method": {"name": "r²SCAN+U (U = 1 eV on Cr and 1 eV on V)", "program": "dft", "known_error": "On oxides and halides with a U in our tests, it told rightly whether a magnet has a net moment or is an antiferromagnet in 158 of 184, missed measured ordered moments by 0.3 μB on average, and gave an order to 10 of 11 that really have none. Its competing phases and elements may have used any of our builds. Put on one zero, their energies agreed within 0.13 meV per atom in nine of ten, but about one magnetic run in fifty ended in another state."}, "notes": ["The moments are spins alone, and a site's is that within a sphere whose radius is about 0.4 of its atom's shortest bond.", "A label such as Cr1 counts that element's sites, in the structure's order.", "The values with spin–orbit coupling rest on a further run, with no atom moved and the spins started along c. All the others leave it out.", "In our tests on oxides, the gap in r²SCAN with a U missed measured ones by 0.5 eV on average, and was about as often too wide as too narrow."], "caution": "Some of these results are doubtful; see the notes after them.", "structure": {"cell": {"a": 6.017, "b": 6.026, "c": 9.505, "alpha": 89.76, "beta": 89.77, "gamma": 60.24}, "sites": [["Li", "1a", 0, 0, 0], ["Li", "1a", 0.0199, 0.9887, 0.4908], ["Li", "1a", 0.352, 0.2979, 0.5936], ["Li", "1a", 0.6935, 0.6114, 0.0991], ["Cr", "1a", 0.3511, 0.2979, 0.0065], ["Cr", "1a", 0.6909, 0.629, 0.5031], ["Sn", "1a", 0.1835, 0.6266, 0.2778], ["Sn", "1a", 0.3569, 0.7966, 0.7777], ["Sn", "1a", 0.8498, 0.7975, 0.7776], ["V", "1a", 0.2164, 0.1175, 0.2712], ["V", "1a", 0.6847, 0.1443, 0.285], ["V", "1a", 0.8492, 0.3052, 0.7765], ["O", "1a", 0.0199, 0.9662, 0.6735], ["O", "1a", 0.0272, 0.9734, 0.1824], ["O", "1a", 0.063, 0.4329, 0.1463], ["O", "1a", 0.1753, 0.1405, 0.8887], ["O", "1a", 0.1797, 0.6426, 0.9], ["O", "1a", 0.3423, 0.2948, 0.3909], ["O", "1a", 0.3519, 0.8087, 0.389], ["O", "1a", 0.4865, 0.0066, 0.1522], ["O", "1a", 0.5034, 0.4331, 0.1477], ["O", "1a", 0.5392, 0.9271, 0.6421], ["O", "1a", 0.5443, 0.4821, 0.6457], ["O", "1a", 0.6832, 0.6353, 0.8947], ["O", "1a", 0.6873, 0.1392, 0.8897], ["O", "1a", 0.8455, 0.8154, 0.3911], ["O", "1a", 0.8621, 0.2978, 0.3818], ["O", "1a", 0.9784, 0.4833, 0.6464]], "relaxed_in": "r²SCAN+U (U = 1 eV on Cr and 1 eV on V)", "starting_structure": "a calculated one from the Materials Project"}, "values": {"magnetic_order": "ferrimagnetic", "kind_of_order_is_decided_in_this_method": false, "net_moment_μB_per_formula_unit": 1.0, "magnetisation_T": 0.039, "site_moments_μB": {"Cr1": -2.5, "Cr2": 2.52, "V1": 0.84, "V2": 1.47, "V3": -1.55, "O8": -0.04, "O15": -0.05}, "with_spin_orbit": {"sizes_of_spin_moments_μB": {"Cr": 2.51, "V": {"from": 0.85, "to": 1.55}}, "net_spin_moment_μB_per_formula_unit": 1.0}, "without_it_on_the_same_k_points": {"sizes_of_spin_moments_μB": {"Cr": 2.51, "V": {"from": 0.85, "to": 1.55}}, "net_spin_moment_μB_per_formula_unit": 1.0}, "list_of_orders": [{"order": "spins opposed in none of the V1–V2 pairs at 2.91 Å, none of the Cr1–V1 pairs at 3.01 Å, all of the Cr2–V3 pairs at 3.10 Å, none of the Cr2–V2 pairs at 3.60 Å, none of the Cr2–V1 pairs at 3.65 Å, none of the Cr2–V2 pairs at 3.71 Å, none of the Cr1–V3 pairs at 3.72 Å and none of the Cr2–V1 pairs at 3.83 Å", "energy_meV_per_magnetic_atom": -0.3}, {"order": "spins opposed in none of the V1–V2 pairs at 2.91 Å, none of the Cr1–V1 pairs at 3.01 Å, none of the Cr2–V3 pairs at 3.10 Å, all of the Cr2–V2 pairs at 3.60 Å, none of the Cr2–V1 pairs at 3.65 Å, none of the Cr2–V2 pairs at 3.71 Å, none of the Cr1–V3 pairs at 3.72 Å and all of the Cr2–V1 pairs at 3.83 Å", "energy_meV_per_magnetic_atom": -0.2}, {"order": "the ground state's order (spins opposed in none of the V1–V2 pairs at 2.91 Å, all of the Cr1–V1 pairs at 3.01 Å, all of the Cr2–V3 pairs at 3.10 Å, none of the Cr2–V2 pairs at 3.60 Å, none of the Cr2–V1 pairs at 3.65 Å, none of the Cr2–V2 pairs at 3.71 Å, none of the Cr1–V3 pairs at 3.72 Å and none of the Cr2–V1 pairs at 3.83 Å)", "energy_meV_per_magnetic_atom": -0.2}, {"order": "parallel spins", "energy_meV_per_magnetic_atom": 0}, {"order": "spins opposed in all of the V1–V2 pairs at 2.91 Å, none of the Cr1–V1 pairs at 3.01 Å, none of the Cr2–V3 pairs at 3.10 Å, none of the Cr2–V2 pairs at 3.60 Å, all of the Cr2–V1 pairs at 3.65 Å, none of the Cr2–V2 pairs at 3.71 Å, half of the Cr1–V3 pairs at 3.72 Å and none of the Cr2–V1 pairs at 3.83 Å", "energy_meV_per_magnetic_atom": 6.6}, {"order": "Cr opposed to V (spins opposed in none of the V1–V2 pairs at 2.91 Å, all of the Cr1–V1 pairs at 3.01 Å, all of the Cr2–V3 pairs at 3.10 Å, all of the Cr2–V2 pairs at 3.60 Å, all of the Cr2–V1 pairs at 3.65 Å, all of the Cr2–V2 pairs at 3.71 Å, all of the Cr1–V3 pairs at 3.72 Å and all of the Cr2–V1 pairs at 3.83 Å)", "energy_meV_per_magnetic_atom": 10.0}]}, "ground_state": {"method": "r²SCAN+U", "program": "dft", "energy_above_hull_meV_per_atom": 72}, "notes_on_the_results": {"notes": ["By their coarse meshes of k-points, the list's energies can be several meV off.", "The magnetic order is undecided, since the lowest states are too close to rank with confidence. One of them has opposed spins and no net moment, and the values are for another. Spins are parallel out to 2.90 Å, and opposed in all of the Cr1–V1 pairs at 3.00 Å and in all of the Cr2–V3 pairs at 3.10 Å.", "No state is clearly lower than this one, of those found from 81 collinear starts. The list's distances and energies, per Cr or V atom, are from rougher runs with fewer k-points, on the structure relaxed from parallel spins. With the two compared states relaxed and with the full k-points, this state lies 0.2 meV per Cr or V atom below parallel spins. The order that is lowest in the list has no final run to set against this one, so the pattern of the opposed spins is in doubt. The gap depends on the order: in r²SCAN+U and on the same k-points, another state, with opposed spins and no net moment, has a gap that is 0.06 eV wider. In the rougher runs, an opposed order at +0.7 meV per Cr or V atom has a gap in r²SCAN+U that is 0.19 eV wider than parallel spins'. The list leaves out further states, from −0.1 up.", "The electrons with a U may settle in several states, and this is the lowest that a search found in this cell."]}}